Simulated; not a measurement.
{"step": "a step that breaks In5–As13, In5–F263, Al190–O228 and O262–H264 and forms Ga2–F263, In5–H264 and Al258–F263, which the search gave in place of Ga• + HF → Ga–F + H", "site": "a dangling bond on Ga, backed by two As and one O", "place": "0.5 Å into the In₀.₅Ga₀.₅As from interface 2, the lower cation-terminated (001) face of In₀.₅Ga₀.₅As under Al₂O₃", "stack": "Al₂O₃ on cation-terminated In₀.₅Ga₀.₅As(001)", "model": "The clean cell has 262 atoms and is 11.8 × 11.7 Å in the plane. It repeats 19 Å of In₀.₅Ga₀.₅As and 13 Å of amorphous Al₂O₃, with no vacuum. The cell is a periodic stack of 19 Å of In₀.₅Ga₀.₅As(001), at its own r²SCAN lattice in the plane, and 13 Å of amorphous Al₂O₃, of about 3.2 g/cm³. The alloy is ordered, with In and Ga in alternate planes that are normal to the interface. The channel's two faces have 19 In–O, 14 Ga–O and 2 Ga–H bonds. The film has just enough oxygen to close every shell. The learned potentials NEP89 and PET-MAD melted the film and cooled it over about 140 ps, with restraints that kept the faces' chosen bonds, the layers and a small dipole, and kept it from crystallising. It was chosen from several such quenches for a clean gap and a weak field in the channel, in r²SCAN. r²SCAN made and undid 12 defects in it, to let it settle, and relaxed its atoms and its period. A real interface has many local structures, and this is only one model. The disorder of so small a cell leaves a built-in field of about 0.5 V/nm in the film, in HSE06, which shifts its levels with depth.", "method": "Plane-wave PAW DFT in our DFT code, with waves that fade out about a cutoff of 510 eV and end at 561, the one k-point (¼, ¼, ¼) and 0.01 eV of Gaussian smearing. A model of springs sketched routes for this step, with its possible partners and the sides from which they meet. PET-MAD and another learned potential followed those, and proposed 5 routes. The meta-GGA r²SCAN took a single point at each one's top, and relaxed the ends of each, with all atoms free in a fixed lattice. It ran a climbing-image nudged elastic band of five inner images on 3 of them, and the one with about the lowest top is given, with a preference for the named bonds and for low ends. The screened hybrid HSE06 then relaxed that route's ends and band again. The values in the double range-separated hybrid HISS and the long-range corrected hybrid LC-ωPBE are single points on HSE06's structures. The values in r²SCAN+rVV10 and the GGA RPBE are single points on r²SCAN's structures. The periodic images of each stage's fitted dipole are removed by this study's own model of layered dielectrics. Every functional's start, top and end were solved with a search for lower electronic states. This is one step at one site of one model, and another mechanism can be lower. The energies have no vibrations, tunnelling or temperature.", "known_errors": "Against 10 measured activation energies of H₂'s reaction with dangling bonds and of the H's loss, with zero-point terms, HSE06 was 0.35 eV off on average (16% of their size). That missed our marks, but beat predicting no change between like cases. The others' mean misses were: HISS 0.36 eV (17%), r²SCAN 0.39 eV (18%). At the Si and Ge of a channel, its barriers counted from H₂ in the gas were on average 0.33 eV too low (21%), and its energies to free an H atom 0.48 eV too high (18%). Some of the measured barriers count from H₂ dissolved in the oxide, which could move that first error by 0.1 eV (6%) either way. Those are all in Si, SiGe, SiC or SiO₂, and no other material's, passivant's or step's energy was checked. In 162 cases drawn at random, a wider search from another seed found a top over 0.1 eV lower in r²SCAN for 11, by up to 1.05 eV (65% of its barrier). In 124 cases, VASP's r²SCAN barrier on the same structures differed by 0.01 eV on average (0.9%). A site alone was relaxed once from the clean stack's structure, with no search for lower forms. ", "notes": ["The path was begun for the named step, so a more direct one between these ends can be much lower.", "In HSE06 and r²SCAN the step between the relaxed ends differs from its name, as F263–H264 is parted at both ends.", "In HSE06 and r²SCAN the H that is given off ends bonded to In5, and not as a free atom.", "In r²SCAN another route's end, with the products placed otherwise, lies 0.93 eV under this one's, so the barrier from there is that much higher.", "In HSE06, HISS, LC-ωPBE, r²SCAN and r²SCAN+rVV10 the start has spin or a change of bonds elsewhere in the stack. Its energy then depends on this thin cell, so no barrier or reaction energy uses it.", "In RPBE the start has an electron in the stack's own bands, or on atoms further from the site. Its energy then may depend on this thin cell, so no barrier or reaction energy uses it."], "conventions": "The reaction energy is the end's less the start's. Each is this route's own local minimum, with the reactants or the products side by side, and their lowest form can lie well under it. Atoms keep their numbers in the clean stack, but for added ones and the site's own H, which follow those, and z runs across the layers. Each near atom is given in one periodic image, so a bond may cross the cell's edge. An IAO charge is an atom's charge in our DFT code's intrinsic atomic orbitals.", "bonds_in_HSE06": {"broken": ["In5–As13", "In5–F263", "Al190–O228", "O262–H264"], "formed": ["Ga2–F263", "In5–H264", "Al258–F263"]}, "reverse_barrier_eV": {"HSE06": 0.31, "HISS": 0.36, "LC-ωPBE": 0.44, "r²SCAN": 0.28, "r²SCAN+rVV10": 0.28, "RPBE": 0.22}, "eV over the neutral dangling bond alone and HF in the gas": {"top": {"HSE06": 0.44, "HISS": 0.33, "LC-ωPBE": 0.16, "r²SCAN": 0.08, "r²SCAN+rVV10": -0.08, "RPBE": 0.83}, "end": {"HSE06": 0.13, "HISS": -0.03, "LC-ωPBE": -0.28, "r²SCAN": -0.2, "r²SCAN+rVV10": -0.36, "RPBE": 0.61}}, "eV over the neutral passivated site alone and a free H atom": {"top": {"HSE06": -0.13, "HISS": -0.04, "LC-ωPBE": 0.0, "r²SCAN": -0.34, "r²SCAN+rVV10": -0.41, "RPBE": -0.18}, "end": {"HSE06": -0.44, "HISS": -0.4, "LC-ωPBE": -0.44, "r²SCAN": -0.62, "r²SCAN+rVV10": -0.69, "RPBE": -0.4}}, "reaction_energy_between_the_separated_parts_eV": {"HSE06": 0.57, "HISS": 0.36, "LC-ωPBE": 0.16, "r²SCAN": 0.42, "r²SCAN+rVV10": 0.33, "RPBE": 1.0}, "paths": {"HSE06": {"distance_along_it_angstrom": [0.0, 0.17, 1.5, 2.35, 3.11, 3.86, 5.14], "uncorrected_energy_eV": [0.0, 0.01, 0.68, 1.17, 1.5, 1.68, 1.38], "lengths_angstrom": {"Ga2–F263": [3.07, 3.09, 2.53, 2.32, 2.11, 1.88, 1.86], "In5–As13": [2.62, 2.61, 2.61, 2.62, 2.66, 2.65, 3.0], "In5–F263": [2.16, 2.18, 3.08, 3.56, 3.34, 3.44, 3.37], "In5–H264": [2.87, 2.89, 3.16, 2.88, 2.36, 1.96, 1.76], "Al190–O228": [2.01, 2.05, 2.47, 2.45, 2.48, 2.5, 2.53], "Al258–F263": [3.16, 3.18, 2.96, 2.68, 2.7, 2.41, 2.05], "O262–H264": [1.01, 1.02, 1.94, 2.7, 2.8, 3.06, 3.71], "F263–H264": [1.5, 1.46, 0.94, 0.93, 1.0, 1.54, 2.65]}}, "r²SCAN": {"distance_along_it_angstrom": [0.0, 0.7, 1.5, 2.24, 3.03, 3.63, 4.97], "uncorrected_energy_eV": [0.0, 0.27, 0.69, 1.23, 1.42, 1.53, 1.26], "lengths_angstrom": {"Ga2–F263": [3.03, 2.93, 2.43, 2.31, 2.08, 1.91, 1.87], "In5–As13": [2.62, 2.6, 2.61, 2.62, 2.66, 2.65, 2.94], "In5–F263": [2.17, 2.57, 3.32, 3.58, 3.32, 3.38, 3.34], "In5–H264": [2.86, 2.93, 3.1, 2.81, 2.31, 1.99, 1.77], "Al190–O228": [2.01, 2.31, 2.4, 2.41, 2.45, 2.46, 2.49], "Al258–F263": [3.14, 3.08, 2.91, 2.66, 2.66, 2.45, 2.04], "O262–H264": [1.02, 1.32, 1.77, 2.54, 2.76, 2.96, 3.58], "F263–H264": [1.51, 1.08, 0.96, 0.93, 1.02, 1.42, 2.58]}}}, "hydrogen's_vibrations_in_r²SCAN": {"moving_atoms_with_all_others_held": ["H264"], "harmonic_modes_per_cm": {"start": [1051, 1175, 2734], "top": [382, 460, 759], "end": [335, 529, 1507]}, "note": "The top's unstable mode needs atoms that are held here, so it isn't among these, and the top's zero-point term keeps a mode too many.", "zero_point_energy_to_add_eV": {"barrier": {"H": -0.208, "D": -0.147}, "reverse_barrier": {"H": -0.048, "D": -0.034}, "reaction_energy": {"H": -0.16, "D": -0.114}}}, "rates": {"about": "Estimates as (kT/h) exp(−barrier/kT), with any zero-point term above, and with no entropy or tunnelling. They are for atoms that already lie as at that end, so the supply of a reactant isn't in them. A barrier under 0.15 eV has none, nor has a path with no top between its ends, or an end that is held or that lies over a dip. The isotope ratio is from the harmonic partition functions of the modes above. An error of 0.1 eV is a factor of 18 at 125 °C, and of 6 at 400 °C.", "reverse at 125 °C": {"log10_per_second": {"HSE06": 9.6, "HISS": 9.0, "LC-ωPBE": 8.0, "r²SCAN": 10.0, "r²SCAN+rVV10": 10.0, "RPBE": 10.7}, "spread_in_decades": 2.7, "rate_over_that_with_D_for_every_moving_H": 1.4}, "reverse at 400 °C": {"log10_per_second": {"HSE06": 11.2, "HISS": 10.8, "LC-ωPBE": 10.2, "r²SCAN": 11.4, "r²SCAN+rVV10": 11.4, "RPBE": 11.9}, "spread_in_decades": 1.7, "rate_over_that_with_D_for_every_moving_H": 1.2}}, "electrons_in_HSE06": {"gap of In₀.₅Ga₀.₅As, eV": 0.52, "start": {"iao_charges": {"F263": -0.59, "H264": 0.4, "Ga2": 0.62}, "hirshfeld_spins": {"In7": 0.31, "As15": 0.12, "O117": 0.08, "As10": 0.07}}, "top": {"iao_charges": {"F263": -0.46, "H264": 0.1, "Ga2": 0.73}, "hirshfeld_spins": {"H264": 0.33, "In5": 0.15, "F263": 0.13, "As13": 0.13}, "localised orbitals over the valence edge of In₀.₅Ga₀.₅As": [{"eV": 0.79, "spin": "down", "filling": 0.0, "largest_shares": {"H264": 0.34, "As13": 0.12, "In5": 0.09, "F263": 0.08}}]}, "end": {"iao_charges": {"F263": -0.49, "H264": -0.11, "Ga2": 0.75}, "hirshfeld_spins": {"As13": 0.51, "H264": 0.14, "In5": 0.09}, "localised orbitals over the valence edge of In₀.₅Ga₀.₅As": [{"eV": 0.83, "spin": "down", "filling": 0.0, "largest_shares": {"As13": 0.38, "H264": 0.15}}]}}, "ends_in_HSE06": {"start": [{"atom": "F263", "bonds_angstrom": {"In5": 2.162}}, {"atom": "H264", "bonds_angstrom": {"O262": 1.012}}, {"atom": "Ga2", "bonds_angstrom": {"O118": 1.814, "As9": 2.414, "As10": 2.453}, "bond_angles_degrees": [104.0, 123.8, 127.8]}], "end": [{"atom": "F263", "bonds_angstrom": {"Ga2": 1.864, "Al258": 2.052}, "bond_angles_degrees": [123.0]}, {"atom": "H264", "bonds_angstrom": {"In5": 1.761}}, {"atom": "Ga2", "bonds_angstrom": {"O118": 1.831, "F263": 1.864, "As9": 2.447, "As10": 2.547}, "bond_angles_degrees": [100.8, 101.8, 102.8, 112.8, 113.9, 123.4]}]}, "near_atoms_in_HSE06_angstrom": {"start": {"H264": [0.0, -0.04, -1.85], "F263": [-0.1, 0.16, -0.37], "In5": [1.18, -1.41, 0.38], "O125": [1.3, -2.0, -1.63], "Ga2": [-2.39, 1.88, 0.72], "O262": [-0.22, -0.15, -2.83], "As13": [2.83, 0.17, 1.66], "Al258": [-2.18, -0.35, -2.68], "O236": [-1.49, -2.12, -2.34], "As10": [-0.51, 3.23, 1.51], "In21": [1.08, 1.68, 2.99], "Al190": [0.25, -2.23, -3.1], "As9": [-3.27, -0.03, 1.91], "O121": [-3.45, -0.12, -1.48], "O153": [1.09, 2.35, -2.96], "Al142": [-0.33, 1.44, -3.69], "O117": [3.29, 2.44, -1.11], "O120": [3.05, -2.74, 0.16], "O249": [-2.07, 1.51, -3.19], "Al135": [2.87, 1.93, -2.74], "O118": [-3.77, 2.41, -0.33], "Ga6": [4.31, 1.47, 0.1], "Al197": [-4.57, 1.25, -1.38], "O215": [1.75, -2.0, -4.28], "O228": [0.69, -4.19, -3.04], "In17": [-4.86, 1.6, 3.22]}, "top, those over 0.1 Å from the start": {"H264": [0.0, 0.0, 0.0], "F263": [-1.13, 0.79, -0.69], "Ga2": [-2.28, 1.72, 0.47], "O262": [-0.3, -0.16, -3.04], "Al258": [-2.12, -0.26, -2.62], "As10": [-0.42, 3.07, 1.52], "In21": [1.12, 1.57, 3.08], "Al190": [0.18, -1.88, -3.11], "O117": [3.07, 2.49, -0.98], "Al135": [2.77, 1.97, -2.7], "O228": [0.82, -4.3, -3.0]}, "end, those over 0.1 Å from the start": {"H264": [1.07, 0.23, 0.34], "F263": [-1.29, 0.58, -0.82], "In5": [1.08, -1.53, 0.29], "Ga2": [-2.28, 1.61, 0.38], "O262": [-0.29, -0.16, -3.08], "As13": [3.01, 0.19, 1.83], "Al258": [-2.09, -0.22, -2.54], "O236": [-1.51, -2.06, -2.26], "As10": [-0.42, 2.98, 1.47], "In21": [1.12, 1.57, 3.1], "Al190": [0.15, -1.88, -3.15], "O121": [-3.62, -0.15, -1.53], "O117": [3.06, 2.48, -0.98], "O120": [2.95, -2.72, 0.13], "O249": [-2.1, 1.61, -3.18], "Al135": [2.77, 1.96, -2.71], "O228": [0.81, -4.32, -3.02]}}, "other_routes_in_r²SCAN": ["Its top lies 0.20 eV over the given one's, and in it F263–H264 doesn't change as named.", "Its top lies 0.10 eV over the given one's, and in it F263–H264 doesn't change as named."], "run_times": ["r²SCAN relaxation in our DFT code (262 atoms): 176 s on 16 vCPUs (AMD EPYC).", "r²SCAN single point with a search for lower states in our DFT code, 3 runs (261 to 263 atoms): 114 to 294 s each on 32 vCPUs (AMD EPYC, Intel Xeon).", "sketches of the reaction's routes from a model of springs: 7 s on 2 vCPUs (AMD EPYC).", "searches for saddles and their ends with a learned potential, and not DFT (263 atoms): 18 s on one shared H100.", "r²SCAN single point in our DFT code, 5 runs (263 atoms): 133 to 284 s each on 16 vCPUs (AMD EPYC, Intel Xeon).", "r²SCAN relaxation of a reaction's end in our DFT code, 12 runs (261 to 263 atoms): 250 to 689 s each on 16 vCPUs (AMD EPYC, Intel Xeon).", "search of the reaction's routes with the learned potential PET-MAD (263 atoms): 756 s on 16 vCPUs (Intel Xeon).", "r²SCAN elastic band in our DFT code, 3 runs (263 atoms): 3,731 to 4,934 s each on 32 vCPUs (AMD EPYC, Intel Xeon).", "r²SCAN single point with a search for lower states in our DFT code, 3 runs (262 to 263 atoms): 16 to 22 s each on one H100.", "HSE06 relaxation in our DFT code (262 atoms): 330 s on 32 vCPUs (AMD EPYC).", "HSE06 single point with a search for lower states in our DFT code, 2 runs (261 to 262 atoms): 55 to 70 s each on one H200.", "HSE06 relaxation of a reaction's end in our DFT code, 3 runs (262 to 263 atoms): 21 to 34 s each on one H100.", "HSE06 elastic band in our DFT code (263 atoms): 725 s on one H100.", "HSE06 single point with a search for lower states in our DFT code, 4 runs (262 to 263 atoms): 56 to 77 s each on one H100.", "HSE06 relaxation of a reaction's end in our DFT code (261 atoms): 33 s on one H200.", "HISS single point with a search for lower states in our DFT code, 5 runs (262 to 263 atoms): 70 to 89 s each on one H100.", "HISS single point with a search for lower states in our DFT code (261 atoms): 80 s on one H200.", "RPBE single point with a search for lower states in our DFT code, 3 runs (262 to 263 atoms): 14 to 19 s each on one H100.", "RPBE single point with a search for lower states in our DFT code, 3 runs (261 to 263 atoms): 92 to 454 s each on 32 vCPUs (AMD EPYC, Intel Xeon).", "r²SCAN+rVV10 single point with a search for lower states in our DFT code, 5 runs (261 to 263 atoms): 99 to 846 s each on 32 vCPUs (AMD EPYC, Intel Xeon).", "r²SCAN+rVV10 single point with a search for lower states in our DFT code (262 atoms): 15 s on one H100.", "LC-ωPBE single point with a search for lower states in our DFT code, 4 runs (262 to 263 atoms): 121 to 186 s each on one H100.", "LC-ωPBE single point with a search for lower states in our DFT code, 2 runs (261 to 262 atoms): 111 to 173 s each on one H200.", "r²SCAN displacements of hydrogen in our DFT code, 3 runs (263 atoms): 926 to 1,525 s each on 16 vCPUs (AMD EPYC, Intel Xeon)."]}